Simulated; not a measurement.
{"formula": "Cs2Y2SeS3", "space_group": "P3m1", "property": "refractive index and optical absorption", "method": {"name": "r²SCAN+rVV10 by independent particles, moved to HSE06's gap, without excitons, local fields, phonons or spin–orbit coupling", "program": "dft", "known_error": "In our tests on 54 crystals with direct gaps over 1.2 eV, it missed the refractive index measured below the gap by 3% on average, while Abbe numbers were about a quarter too high, and absorption near the edge was often only half the measured."}, "notes": ["The onsets share the error of HSE06's gap. In our tests on 150 semiconductors to which it gave 1 to 4 eV, HSE06 missed the measured gap by 0.3 eV on average, and was up to about 1 eV too narrow in ionic ones.", "The remaining notes are on the crystal's structure and ground state.", "The gap in r²SCAN+rVV10 is typically 20 to 30% too narrow, by our tests."], "structure": {"cell": {"a": 4.097, "c": 16.164}, "sites": [["Cs", "1a", 0, 0, 0], ["Cs", "1b", "1/3", "2/3", 0.4927], ["Y", "1c", "2/3", "1/3", 0.2462], ["Y", "1c", "2/3", "1/3", 0.7538], ["Se", "1a", 0, 0, 0.6541], ["S", "1a", 0, 0, 0.336], ["S", "1b", "1/3", "2/3", 0.156], ["S", "1b", "1/3", "2/3", 0.8432]], "relaxed_in": "r²SCAN+rVV10", "starting_structure": "a calculated one from the Open Quantum Materials Database"}, "values": {"refractive_index_at_long_wavelengths": 2.2, "electronic_permittivity": 4.82, "refractive_index_at_589_nm": 2.3, "refractive_index_at_589_nm_by_polarisation": {"across c": 2.32, "along c": 2.26}, "birefringence_at_long_wavelengths": 0.047, "birefringence_at_589_nm": 0.061, "abbe_number": 15, "onset_of_direct_absorption_at_1_per_μm_eV": 3.52, "onset_above_band_gap_eV": 0.78, "onset_of_direct_absorption_at_10_per_μm_eV": 3.78, "direct_absorption_at_589_nm_per_μm": 0, "efficiency_of_an_ideal_solar_cell_0.5_μm_thick_by_direct_absorption_percent": 0.9}, "ground_state": {"method": "r²SCAN+rVV10", "program": "dft", "energy_above_hull_meV_per_atom": 3, "magnetic_order": "none"}, "notes_on_the_results": {"notes": ["Every transition is moved up by 0.60 eV, which makes the least direct gap 3.51 eV, as in HSE06. The band gap in HSE06 is 2.74 eV, and without phonons nothing is absorbed between the two.", "The transition across r²SCAN+rVV10's least direct gap, at M, is weak: its Kane energy 2|p|²/m is 0.88 eV, as a mean over polarisations (1.3 across c and 0.00 along c). The first transition at that point whose mean Kane energy is 1 eV or more lies 0.18 eV higher.", "Some polarisation reaches 1 per μm at 3.51 eV, and at 3.67 eV all of them do, a spread of 0.17 eV. By axis, it is first reached at 3.51 eV across c and 3.67 eV along c.", "Up to 11 eV, the mean ε₂, smoothed by 0.1 eV, has peaks of 5.0 at 4.4 eV, 7.9 at 6.8 eV and 8.1 at 7.6 eV.", "Sunlight (AM1.5G) offers 3.6 mA/cm² above the band gap of 2.74 eV, of which a film 500 nm thick on a mirror, with no reflection at its front, absorbs 0.4 by direct transitions. With only the radiative loss of a perfect absorber with that gap, a film's efficiency would be 0.9%. With so indirect a gap a real film also absorbs with a phonon's help, as silicon does, and could be far more efficient.", "Spin–orbit coupling, which is left out, narrows the band gap by 0.12 eV, but hardly changes the least direct one."]}, "run_times": {"this_property": ["HSE06 single point (8 atoms, 72 k-points): 10 s on 16 vCPUs (AMD EPYC).", "r²SCAN+rVV10 single point with independent-particle optics (8 atoms, 98 k-points, 89 bands, k·p interpolation between the k-points): 68 s on 4 vCPUs (Intel Xeon).", "r²SCAN+rVV10 single point with independent-particle optics (8 atoms, 98 k-points, 1 k-point for the optics, 28 empty bands): 48 s on 4 vCPUs (Intel Xeon).", "Together these used 10 vCPU-minutes."]}}